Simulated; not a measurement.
{"step": "CH3CCHC* → CH2CCHC* + H*", "face": "Rh(100)", "about": "Part of a network of reactions for the thermal atomic layer deposition of Rh on itself. The slab was cut from the crystal at rev-vdW-DF2's lattice (a = 3.811 Å), and is 7.6 Å thick, with its lowest 60% of atoms held. In rev-vdW-DF2 its surface energy is 14% above that of the lowest face that was tried, (111). In rev-vdW-DF2's tests of this slab with Cl, CO and an adatom, a finer k-mesh than the energies' moved an energy of adsorption by up to 0.01 eV (0.6%), a wider cell (where the site was the same) by 0.007 eV (0.4%), and more held layers by 0.02 eV (1.1%), where the percentages are of those energies' mean size.", "method": "Plane-wave PAW DFT in our DFT code. rev-vdW-DF2 made the structures and vibrations, from starts that learned potentials proposed, and r²SCAN+rVV10, optB88-vdW and RPBE are single points on those structures. optB88-vdW is close kin to rev-vdW-DF2, so their agreement shows little, and RPBE has no dispersion, so it binds large fragments too weakly. A star marks what is adsorbed. Each fragment is alone in its cell on a clean face, where a film that grows is crowded and rough. Energies are electronic, with no zero-point energy unless they say so. The slab is Rh80, with its lowest 48 atoms held, in a cell of 1.16 nm² by 25 Å, with a dipole correction. Its k-mesh is 2×2 shifted for structures and 3×3 for energies, which are extrapolated from a Gaussian smearing of 0.2 eV. Each energy had a search for lower electronic states. rev-vdW-DF2's also tested for a magnet, and the other methods have spin only where it found one. Wavenumbers are with the slab held still, so by the reduced mass the stretch of a bond to one of its atoms is too low, by up to about half where that atom is much the lighter. Reactants and products are each at their lowest found, and apart, from runs that aren't among those timed here. Atoms count as bonded within 1.22 times the sum of their covalent radii plus 0.1 Å, and hollows of different stacking aren't told apart.", "search": "The learned potential PET-MAD began 18 scans and 40 guesses with the bonds half made, and refined the lowest, which it also tried at 24 other places. Another learned potential climbed from 32 copies of the lowest tops. DFT tried 3 of the lowest paths, and a lower one may exist. Moves between sites and conformers are taken to be faster than the step. One calculator jumped between all these structures, which is the likely cause of any warning on its trajectory's energy.", "known_errors": ["Against 15 barriers of small molecules on Ru, Rh, Ir and NiAl, derived from measurements (three are those of functionals that match molecular beams, one of them RPBE), the mean absolute error was 0.41 eV (46% of the mean size) in rev-vdW-DF2, 0.50 (55%) in r²SCAN+rVV10, 0.35 (39%) in optB88-vdW and 0.16 (18%) in RPBE. On average rev-vdW-DF2 put the 7 from the gas 0.56 eV (77%) too low, the 5 splittings on the surface 0.29 eV (31%) too low and the 3 recombinations 0.28 eV (22%) too high. In rev-vdW-DF2, 29 differences between them of over 0.2 eV (0.87 on average) were 58% off, and 86% had the right sign. So rev-vdW-DF2 missed our pass mark (0.2 eV and 25%, with differences under 50% off and 85% right in sign). RPBE met it. Trends between faces are barely tested. No measured case had a halogen, a precursor or a large ligand, or was on Mo or a silicide.", "A random 162 steps were searched again on PET-MAD alone, about three times as hard and from another seed. In rev-vdW-DF2 its top was over 0.1 eV lower (about 14% of a typical barrier) in 24, and that much higher in 11. Only 10 of the lower ones were converged saddles that lead to the products, and those were at most 0.5 eV lower.", "As a test of the program alone, VASP made r²SCAN+rVV10 single points on the same structures for 1099 steps of smaller fragments without spin. Its barriers differed from our DFT code's by a mean 0.004 eV (0.6% of their mean size), and by at most 0.03."], "outcome": "The top is a saddle that was converged on DFT's forces, with a negative curvature along its mode. DFT relaxations from its two sides gave the structures before and after it. Those could stop at 0.05 eV/Å, so either may be a shelf and no true minimum.", "top_above_the_reactants_eV": {"rev-vdW-DF2": 0.6, "r²SCAN+rVV10": 0.6, "optB88-vdW": 0.71, "RPBE": 0.76, "range": "0.16 eV, 24% of their mean size (0.11 eV without RPBE)"}, "reaction_energy_eV": {"rev-vdW-DF2": -0.2, "r²SCAN+rVV10": -0.29, "optB88-vdW": -0.06, "RPBE": 0.06, "range": "0.35 eV, 230% of their mean size (0.23 eV without RPBE)", "signs": "differ, but only by RPBE's"}, "rates": {"about": "By transition-state theory, at kT/h over the highest in free energy of the top and the two sides, with no tunnelling, diffusion or count of equivalent paths. Where two fragments meet, a constant is per site, and is to be multiplied by both coverages. The adsorbate's atoms vibrate harmonically on a rigid slab, with imaginary modes and those under 50 cm⁻¹ raised to that, which understates the entropy of what is loosely bound.", "°C": [200, 300, 400], "forward": {"rev-vdW-DF2_zero_point_change_to_the_top_eV": -0.16, "rev-vdW-DF2_prefactor_over_the_top_at_300_°C_per_s": "2.4e+12", "log10_rate_constant_per_s": {"rev-vdW-DF2": [7.6, 8.5, 9.1], "r²SCAN+rVV10": [7.6, 8.5, 9.1], "optB88-vdW": [6.5, 7.6, 8.3], "RPBE": [5.9, 7.1, 7.9], "range": [1.7, 1.4, 1.2], "range_without_RPBE": [1.1, 0.9, 0.8]}}, "backward": {"rev-vdW-DF2_zero_point_change_to_the_top_eV": 0.02, "rev-vdW-DF2_prefactor_over_the_top_at_300_°C_per_s": "8.1e+12", "log10_rate_constant_per_s": {"rev-vdW-DF2": [4.1, 5.7, 6.8], "r²SCAN+rVV10": [3.2, 4.9, 6.1], "optB88-vdW": [4.5, 6.0, 7.0], "RPBE": [5.2, 6.5, 7.5], "range": [2.0, 1.6, 1.4], "range_without_RPBE": [1.3, 1.1, 0.9]}}}, "in_rev-vdW-DF2": {"apart": {"CH3CCHC*": "C to 3 Rh; C to 1 Rh; C to 2 Rh", "CH2CCHC*": "C to 4 Rh; C to 1 Rh; C to 2 Rh (×2); H to 1 Rh", "H*": "H to 2 Rh"}, "along_the_path": {"before": {"eV_against_the_top_on_the_structures_mesh": -0.59, "parting_C5–H6_Å": 1.11, "bonded": "C to 3 Rh; C to 1 Rh; C to 2 Rh"}, "top": {"eV_against_the_top_on_the_structures_mesh": 0.0, "parting_C5–H6_Å": 1.57, "bonded": "C to 3 Rh; C to 1 Rh (×2); C to 2 Rh; H to 2 Rh"}, "after": {"eV_against_the_top_on_the_structures_mesh": -0.56, "parting_C5–H6_Å": 2.71, "bonded": "C to 3 Rh; C to 1 Rh (×2); C to 2 Rh; H to 3 Rh"}}, "at_the_top": {"bonds_to_the_slab_Å": {"C1–Rh(s)": [1.94, 1.98, 2.29], "C2–Rh(s)": [2.19], "C4–Rh(s)": [1.98, 2.2], "C5–Rh(s)": [2.3], "H6–Rh(s)": [1.68, 1.99]}, "own_bonds_Å": {"C1–C2": 1.44, "C2–H3": 1.1, "C2–C4": 1.42, "C4–C5": 1.46, "C5–H7": 1.1, "C5–H8": 1.1}, "bader_charge_e": -0.46, "bader_charges_e": {"C1": -0.33, "C2": -0.04, "H3": 0.07, "C4": -0.17, "C5": -0.1, "H6": -0.02, "H7": 0.07, "H8": 0.05}, "work_function_eV": {"clean": 5.37, "with_it": 4.79}, "d_band_centre_of_the_bonded_atoms_when_clean_eV": -1.69, "largest_move_of_a_slab_atom_Å": 0.21, "wavenumbers_cm-1": "850i 144 152 298 318 336 402 409 454 524 576 683 790 948 1014 1061 1096 1217 1331 1377 1595 2934 2989 3016", "structure_Å": "C1 0.00 0.00 1.12; C2 -1.09 0.19 2.05; H3 -1.00 0.76 2.98; C4 -2.26 -0.46 1.58; C5 -3.60 -0.70 2.13; H6 -4.80 -0.25 1.22; H7 -3.72 -1.68 2.61; H8 -3.99 0.10 2.79; Rh(s) 1.04 1.27 0.09; Rh(s) 0.92 -1.44 0.12; Rh(s) -1.74 1.17 0.20; Rh(s) -1.77 -1.56 0.01; Rh(s) -4.44 -1.48 0.14; Rh(s) -4.44 1.27 -0.01"}}, "run_times": ["a search for a fragment's poses with the learned potential PET-MAD (88 atoms): 502 s on 16 vCPUs (AMD EPYC).", "a search for a step's saddles with the learned potential PET-MAD (88 atoms): 1,300 s on 16 vCPUs (AMD EPYC).", "rev-vdW-DF2 search for a saddle and its ends in our DFT code, with the learned potential PET-MAD choosing the steps, 2 runs (88 atoms): 848 to 1,333 s each on 16 vCPUs (Intel Xeon).", "rev-vdW-DF2 relaxation of a slab in our DFT code (80 atoms): 67 s on 16 vCPUs (Intel Xeon).", "rev-vdW-DF2 single point on a slab in our DFT code, with a search for lower electronic states, 3 runs (80 to 88 atoms): 36 to 587 s each on 16 vCPUs (AMD EPYC).", "r²SCAN+rVV10 single point on a slab in our DFT code, with a search for lower electronic states, 2 runs (80 to 88 atoms): 157 to 223 s each on 16 vCPUs (AMD EPYC).", "optB88-vdW single point on a slab in our DFT code, with a search for lower electronic states, 2 runs (80 to 88 atoms): 63 to 129 s each on 16 vCPUs (AMD EPYC, Intel Xeon).", "RPBE single point on a slab in our DFT code, with a search for lower electronic states, 2 runs (80 to 88 atoms): 82 to 153 s each on 16 vCPUs (AMD EPYC, Intel Xeon).", "searches for saddles and their ends with a learned potential, and not DFT (88 atoms): 24 s on one shared H100.", "rev-vdW-DF2 force constants of an adsorbate by finite differences in our DFT code, 2 runs (88 atoms): 577 to 737 s each on 16 vCPUs (AMD EPYC, Intel Xeon)."]}